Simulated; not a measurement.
{"formula": "ZnSc2F8", "space_group": "C2/m", "property": "refractive index and optical absorption", "method": {"name": "r²SCAN by independent particles, moved to HSE06's gap, without excitons, local fields, phonons or spin–orbit coupling", "program": "dft", "known_error": "In our tests on 54 crystals with direct gaps over 1.2 eV, it missed the refractive index measured below the gap by 3% on average, while Abbe numbers were about a quarter too high, and absorption near the edge was often only half the measured."}, "notes": ["The onsets rest on HSE06's gap, which is too narrow in such halides, and leave out excitons, which lower a real edge and so take back part of that error. In our tests on five, that gap lay from 1.5 eV under the measured edge of absorption to 0.3 above it.", "Coordinates of k are in the reciprocal axes of the conventional cell.", "The remaining notes are on the crystal's structure and ground state.", "The gap of a halide in r²SCAN is typically 25 to 35% too narrow, by our tests."], "structure": {"cell": {"a": 8.576, "b": 6.507, "c": 4.941, "beta": 104.93}, "sites": [["Zn", "2a", 0, 0, 0], ["Sc", "4i", 0.3203, 0, 0.5704], ["F", "4i", 0.155, 0, 0.7827], ["F", "4i", 0.435, 0, 0.249], ["F", "8j", 0.1481, 0.1958, 0.2894]], "relaxed_in": "r²SCAN", "starting_structure": "a calculated one from the Alexandria database"}, "values": {"refractive_index_at_long_wavelengths": 1.52, "electronic_permittivity": 2.31, "refractive_index_at_589_nm": 1.53, "refractive_index_at_589_nm_by_polarisation": {"at 26° from c": 1.51, "along b": 1.52, "at 12° from a": 1.56}, "birefringence_at_long_wavelengths": 0.056, "birefringence_at_589_nm": 0.058, "abbe_number": 82, "onset_of_direct_absorption_at_1_per_μm_eV": 8.55, "onset_above_band_gap_eV": 0.22, "onset_of_direct_absorption_at_10_per_μm_eV": 9.29, "direct_absorption_at_589_nm_per_μm": 0, "efficiency_of_an_ideal_solar_cell_0.5_μm_thick_by_direct_absorption_percent": 0.0}, "ground_state": {"method": "r²SCAN", "program": "dft", "energy_above_hull_meV_per_atom": 35, "magnetic_order": "none"}, "notes_on_the_results": {"notes": ["Every transition is moved up by 2.12 eV, which makes the least direct gap 8.49 eV, as in HSE06. The band gap in HSE06 is 8.33 eV, and without phonons nothing is absorbed between the two.", "The transition across r²SCAN's least direct gap, at the zone-boundary point k = (1, 0, 0), is forbidden or nearly so: its Kane energy 2|p|²/m is under 0.01 eV. The first transition at that point whose mean Kane energy is 1 eV or more lies 1.88 eV higher.", "Some polarisation reaches 1 per μm at 8.54 eV, and at 8.68 eV all of them do, a spread of 0.15 eV. The first polarisation lies along b and the last at 4° from a, 90° apart.", "Up to 15 eV, the mean ε₂, smoothed by 0.1 eV, has peaks of 3.4 at 10.5 eV and 3.8 at 12.1 eV."]}, "run_times": {"this_property": ["HSE06 single point with band energies (11 atoms, 48 k-points, bands at 4 k-points): 18 s on 16 vCPUs (Intel Xeon).", "r²SCAN single point with independent-particle optics (11 atoms, 144 k-points, 36-point k-mesh for the optics, 88 bands, k·p interpolation between the k-points): 37 s on 4 vCPUs (AMD EPYC).", "r²SCAN single point with independent-particle optics (11 atoms, 144 k-points, 1 k-point for the optics, 32 empty bands): 14 s on 4 vCPUs (AMD EPYC).", "Together these used 8.2 vCPU-minutes."]}}